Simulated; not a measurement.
{"formula": "Tl2BeF4", "space_group": "Pnma", "property": "spin–orbit splittings at the band edges", "method": {"name": "r²SCAN with spin–orbit coupling", "program": "dft", "known_error": "In our tests on 11 semiconductors with no atom heavier than tellurium, r²SCAN's split-off energies were typically 5% under the measured ones (in Carrier and Wei, arXiv:cond-mat/0403409), while its gaps are usually too narrow, and its spin splittings have had only one test against measurement (Sakano et al., arXiv:1205.3005)."}, "notes": ["The bands, and so the gap, were made self-consistent with spin–orbit coupling, with no atom moved.", "The crystal has an inversion, which with time reversal keeps every level twofold, so no band's spins are split.", "Coordinates of k are in the reciprocal axes of the conventional cell.", "The remaining notes are on the crystal's structure and ground state.", "Without spin–orbit coupling, the gap in r²SCAN of a halide of Tl or Pb is typically about 10% too narrow.", "With spin–orbit coupling a gap in r²SCAN is usually too narrow, so it needn't be nearer the real one than the gap without."], "structure": {"cell": {"a": 7.705, "b": 5.772, "c": 10.292}, "sites": [["Tl", "4c", 0.0154, 0.25, 0.1895], ["Tl", "4c", 0.3345, 0.25, 0.9085], ["Be", "4c", 0.2576, 0.25, 0.5794], ["F", "4c", 0.2009, 0.25, 0.4335], ["F", "4c", 0.4571, 0.25, 0.5927], ["F", "8d", 0.1789, 0.0295, 0.6429]], "relaxed_in": "r²SCAN", "starting_structure": "a measured one from the Crystallography Open Database"}, "values": {"r²SCAN_gap_without_the_coupling_eV": 4.77, "r²SCAN_gap_with_the_coupling_eV": 4.47, "valence_top_at": "zone-boundary point k = (0, 0.5, 0.5)", "conduction_bottom_at": "near k = (0.5, 0.35, 0.02)", "valence_spin_splitting_meV": 0, "valence_spin_splitting_coefficient_α_eV_Å": 0, "conduction_spin_splitting_meV": 0, "conduction_spin_splitting_coefficient_α_eV_Å": 0}, "ground_state": {"method": "r²SCAN", "program": "dft", "energy_above_hull_meV_per_atom": 0, "magnetic_order": "none"}, "notes_on_the_results": {"notes": ["Without the coupling, neither edge is a threefold level that lies clear of the other bands, so no split-off energy is given."]}, "run_times": {"this_property": ["r²SCAN+SOC single point with band energies (28 atoms, 24 k-points, with a search for the band edges over many further k-points): 35 s on 16 vCPUs (AMD EPYC)."]}}